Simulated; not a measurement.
{"subject": "Diffusion of one C adatom on bare monoclinic ZrO₂(-111)", "series": ["Adatoms on bare monoclinic ZrO₂(-111), in which the adatom changes", "C adatoms on bare faces of compounds and semiconductors, in which the substrate changes"], "substrate": "The cell has Zr₃₆O₇₂ and one adatom, in 11.97 × 12.18 Å at 114°, and is 24.3 Å high. The slab was cut from the bulk crystal, with 3 trilayers, of which the lowest is held. Its back is bare. Its lattice constants are r²SCAN+rVV10's. The clean slab was relaxed in each semilocal method, also from one random shake, which found nothing lower by over 0.02 eV.", "method": {"r²SCAN+rVV10": "Plane-wave PAW in the DFT code, with a cutoff of 570 eV (the middle of a smooth one), 2 × 2 k-points centred on Γ, Gaussian smearing of 0.01 eV extrapolated to zero, and a dipole correction. Spin is collinear, with a free moment. Each site and saddle is converged to 0.03 eV/Å on DFT's own forces, and each saddle's DFT curvature along its path is negative or nearly zero, unless a doubt says otherwise. Forces had an SCF tolerance of 1e-6 eV an atom, which is looser than the default. Each energy had the default, and the program's search for lower electronic states.", "rev-vdW-DF2": "Converged in the same way in the same cell, with a cutoff of 510 eV. Its points began at r²SCAN+rVV10's, and it had no search of its own for other sites or paths.", "PBEsol": "Converged in the same way in the same cell, with a cutoff of 510 eV. Its points began at r²SCAN+rVV10's, and it had no search of its own for other sites or paths.", "HSE06+D3(BJ)": "Single points on r²SCAN+rVV10's structures, at 510 eV, with the search for lower electronic states. D3 has its published weights, under which its coefficients can jump along a path, so the barriers are HSE06's without it. Only each route's highest saddle was repeated.", "search": "The learned potential PET-MAD-S v1.6.0, corrected to this case's 351 r²SCAN+rVV10 points, proposed the structures. From 30 unlike places it found 24 sites and traced 71 paths between sites. Exchange with the surface's atoms isn't covered. Every energy here is DFT's, but which sites a saddle joins, and the stability of each point in other directions, rest on that corrected potential. Routes that stop at a minimum beneath the surface weren't sought.", "left_out": "The energies have no zero-point or thermal part, and no spin–orbit coupling. The cell is neutral, and the surface has no defects but those named."}, "known_errors": ["Against 87 measured barriers on flat faces, mostly of metals, r²SCAN+rVV10's median error is 26% (0.08 eV), more often too high than too low, which misses our mark of 20%. Between cases that share an adatom or a substrate and differ by over 0.1 eV, it has the right order in 169 of 186 pairs, with a mean error of 47% of the mean difference. The measurements have errors too, and those of different laboratories sometimes differ severalfold. Only 9 of them aren't on metals (Ge(001), Si(001), TiO2(110), graphene), and there the median error is 31% (0.09 eV), or 26% in PBEsol.", "Against 26 measured adsorption energies of metal atoms, nearly all on metals, r²SCAN+rVV10's median error is 26% (0.53 eV; always guessing the measured median gives 15%), and it binds too strongly in 21. That misses our mark of 10%.", "A harder search from other starts, begun on another potential, was made for 19 random cases of this sort (4 slower ones, on the less symmetric faces above all, had not ended, and may do worse). It changed 1 of 18 barriers by over 0.03 eV (+0.12 eV), and 3 more had a value in only one of the searches. Rearranged structures are only met by chance, and it met one over 0.1 eV below the usual search's lowest in 4 of those cases. In one its lowest site was 0.1 eV (3%) lower.", "Thicker or wider slabs of this sort weren't tried with an adatom."], "meanings": "An adsorption energy is from the clean slab and the free atom, and is negative where the atom binds. A barrier for hopping is the highest saddle on the lowest route that was found from the adatom's lowest site to a copy of it, less that site's energy. A structure counts as rearranged, and not as a site, if an atom of the slab has left its place, or if the adatom lies over 2 Å below where it would touch the slab from above (by covalent radii).", "doubts": ["Some of these results are doubtful; see the notes after them."], "energies_eV": {"barrier for hopping, in the easiest direction": {"r²SCAN+rVV10": 1.687, "rev-vdW-DF2": 1.783, "PBEsol": 1.77, "HSE06": 1.767}, "barrier for hopping, in any other direction": {"r²SCAN+rVV10": 2.63, "rev-vdW-DF2": 2.582, "PBEsol": 2.511, "HSE06": 2.799}, "adsorption energy": {"r²SCAN+rVV10": -4.168, "rev-vdW-DF2": -4.418, "PBEsol": -4.9, "HSE06+D3(BJ)": -4.323}, "adsorption energy in the rearranged structure": {"r²SCAN+rVV10": -4.255}}, "agreement_between_methods": ["The barrier for hopping spans 0.096 eV among these 4 methods, or 5% of their mean size.", "The adsorption energy spans 0.732 eV among these 4 methods, or 16% of their mean size.", "They agree on the sign of each energy that more than one of them gives."], "routes_in_r²SCAN+rVV10": {"barrier for hopping, in the easiest direction": "On the corrected potential the route has 9 moves, of 1.5, 0.7, 0.8, 1.2, 0.4, 1.3, 0.3, 2.2 and 2.3 Å, and advances by (0.7, 7.4) Å.", "barrier for hopping, in any other direction": "On the corrected potential the route has 6 moves, of 1.5, 0.7, 2.7, 1.0, 0.7 and 2.3 Å, and advances by (6.3, 3.7) Å."}, "sites_and_saddles_in_r²SCAN+rVV10": {"lowest site": {"nearest_neighbours_A": "1 O at 1.21, 1 Zr at 2.19, 1 Zr at 2.38", "height_over_the_clean_slab's_outermost_atom_A": 0.44, "most_displaced_atom_of_the_slab": "O, by 1.30 Å, with its neighbours 1 C at 1.21, 1 Zr at 2.31 Å", "adatom's_Bader_charge_e": 0.31, "adatom's_Hirshfeld_moment_muB": 0.0, "highest_filled_and_lowest_empty_level_at_the_sampled_k_points_from_the_vacuum_eV": {"r²SCAN+rVV10": [-4.51, -3.12], "HSE06+D3(BJ)": [-4.9, -2.63]}, "atoms_around_the_adatom_A": "C 0.00 0.00 0.00; O 0.95 -0.61 0.44; Zr -1.42 0.93 -1.38; Zr 1.26 -0.82 -1.85; O -0.01 2.50 -1.29; O -2.53 -1.01 -1.02; O 0.05 -2.47 -1.56; O -0.36 0.13 -2.94; O 2.30 1.07 -2.35; O 3.24 -0.94 -0.96; O -2.51 2.83 -0.90; Zr -1.97 -3.08 -1.60; Zr 1.89 3.09 -1.86"}, "saddle of the hop in the easiest direction": {"energy_over_the_lowest_site_eV": 1.687, "nearest_neighbours_A": "1 O at 1.27, 1 Zr at 2.26", "height_over_the_clean_slab's_outermost_atom_A": 0.47, "most_displaced_atom_of_the_slab": "O, by 1.31 Å, with its neighbours 1 Zr at 1.90, 1 Zr at 2.11 Å", "adatom's_Bader_charge_e": 0.19, "adatom's_Hirshfeld_moment_muB": 0.88, "cell's_moment_muB": 2.0, "highest_filled_and_lowest_empty_level_at_the_sampled_k_points_from_the_vacuum_eV": {"r²SCAN+rVV10": [-4.2, -3.28], "HSE06+D3(BJ)": [-4.53, -2.92]}, "adatom's_rough_share_of_the_motion_along_the_path": 0.52, "atoms_around_the_adatom_A": "C 0.00 0.00 0.00; O 1.26 0.03 -0.09; Zr -0.96 1.56 -1.33; O -2.61 0.56 -0.47; O 0.80 -1.97 -1.79; O 0.24 0.64 -2.82; Zr 2.05 -0.34 -2.04; Zr -1.17 -2.59 -1.61; O 0.60 3.13 -1.28; O 3.81 -0.34 -0.97; O -2.54 1.61 -2.72; O -1.89 3.49 -0.92; O 2.94 1.67 -2.42"}, "saddle of the hop in another direction": {"energy_over_the_lowest_site_eV": 2.63, "nearest_neighbours_A": "1 O at 1.50, 1 O at 2.04, 1 Zr at 2.22, 1 O at 2.27, 1 Zr at 2.42", "height_over_the_clean_slab's_outermost_atom_A": -0.29, "most_displaced_atom_of_the_slab": "O, by 0.39 Å", "adatom's_Bader_charge_e": -0.07, "adatom's_Hirshfeld_moment_muB": 0.0, "highest_filled_and_lowest_empty_level_at_the_sampled_k_points_from_the_vacuum_eV": {"r²SCAN+rVV10": [-5.21, -2.99], "HSE06+D3(BJ)": [-5.75, -2.59]}, "adatom's_rough_share_of_the_motion_along_the_path": 0.52, "atoms_around_the_adatom_A": "C 0.00 0.00 0.00; O 0.09 -0.25 -1.48; O -1.71 -1.08 0.23; Zr -0.38 1.88 -1.13; O 1.70 1.43 -0.46; Zr 2.17 -0.76 -0.74; O 1.01 -2.48 -0.23; Zr -0.86 -2.29 -1.18; O -2.35 1.23 -1.00; Zr -3.50 -0.44 -0.64; O -2.65 -1.42 -2.17; O 2.20 -1.02 -2.80; O -0.64 1.69 -3.25; Zr 0.52 -0.13 -3.76; O -1.48 3.60 -0.73; O -0.51 -2.06 -3.39; O 0.89 3.45 -1.87"}, "other site 1": {"energy_over_the_lowest_site_eV": 0.211, "nearest_neighbours_A": "1 O at 1.28, 1 Zr at 2.32, 1 Zr at 2.40", "height_over_the_clean_slab's_outermost_atom_A": -0.07, "most_displaced_atom_of_the_slab": "O, by 1.36 Å, with its neighbours 1 C at 1.28, 1 Zr at 2.31, 1 Zr at 2.49 Å", "adatom's_Bader_charge_e": 0.03, "adatom's_Hirshfeld_moment_muB": 0.88, "cell's_moment_muB": 2.0, "highest_filled_and_lowest_empty_level_at_the_sampled_k_points_from_the_vacuum_eV": {"r²SCAN+rVV10": [-5.19, -3.67]}, "atoms_around_the_adatom_A": "C 0.00 0.00 0.00; O -0.26 1.16 0.48; Zr 0.66 -1.96 -1.06; Zr -1.90 0.64 -1.32; O -1.38 -1.38 -1.87; Zr 1.31 2.26 -0.81; O -0.58 2.14 -2.05; O 2.77 1.26 0.07; O 2.67 -1.29 -1.08; O -0.57 -3.47 -0.37; O 2.20 1.40 -2.43; O 0.68 -2.23 -3.08; O -3.79 0.13 -0.83; O -3.02 2.46 -1.17; Zr 3.85 0.41 -1.36; O 0.12 4.10 -0.40; O -2.24 0.53 -3.42; O 0.21 0.28 -4.14"}, "rearranged structure": {"energy_over_the_lowest_site_eV": -0.087, "nearest_neighbours_A": "1 O at 1.22, 1 Zr at 2.24, 1 Zr at 2.36", "height_over_the_clean_slab's_outermost_atom_A": 0.41, "most_displaced_atom_of_the_slab": "O, by 1.42 Å, with its neighbours 1 C at 1.22, 1 Zr at 2.21 Å", "adatom's_Bader_charge_e": 0.29, "adatom's_Hirshfeld_moment_muB": 0.0, "highest_filled_and_lowest_empty_level_at_the_sampled_k_points_from_the_vacuum_eV": {"r²SCAN+rVV10": [-4.43, -3.37]}, "atoms_around_the_adatom_A": "C 0.00 0.00 0.00; O -0.87 0.51 0.69; Zr 1.00 -0.75 -1.87; Zr -1.69 0.99 -1.31; O -0.21 -2.36 -1.42; O -0.31 2.60 -1.33; O -0.66 0.15 -2.90; O -2.83 -0.93 -0.98; O 2.95 -0.84 -0.92; O 2.02 1.17 -2.34; Zr 1.61 3.19 -1.84; Zr -2.25 -2.98 -1.57; O -2.78 2.92 -0.86"}}, "clean_surface": {"band_edges_on_a_Γ_centred_2x2_mesh_from_the_vacuum_eV": {"r²SCAN+rVV10": [-6.85, -2.73], "HSE06+D3(BJ)": [-7.54, -2.34]}, "the_same_at_the_k_points_of_the_adatom's_runs,_which_can_miss_the_edges": {"r²SCAN+rVV10": [-6.85, -2.73], "HSE06+D3(BJ)": [-7.54, -2.34]}}, "free_atom": {"moment_muB": {"r²SCAN+rVV10": 2.0, "rev-vdW-DF2": 2.0, "PBEsol": 2.0, "HSE06+D3(BJ)": 2.0}}, "notes_on_the_results": {"doubts": ["The search in r²SCAN+rVV10 ended with a site or path that DFT hadn't converged and that might change a barrier.", "The search in r²SCAN+rVV10 stopped at its limit of paths or time, with rival routes untraced, so a barrier may be too high, and the direction that is called the easiest is only the easiest that was found.", "The search met a structure in which the atom has gone beneath the surface, or displaced or reacted with its atoms, and which is 0.09 eV lower in r²SCAN+rVV10. So any barriers are those of a metastable adatom, and the barrier to that structure, which wasn't calculated, may be lower.", "In r²SCAN+rVV10 a path between sites that is lower than the hop leads down into a rearranged structure, on the corrected potential. It wasn't counted as a hop, so the atom may well sink or react before it hops, and no rates are given.", "In r²SCAN+rVV10, rev-vdW-DF2, PBEsol and HSE06+D3(BJ) the spin differs between a site and its saddle. The barrier assumes that it changes freely, and a crossing of the two states elsewhere on the path could lie higher."]}, "run_times": ["r²SCAN+rVV10 relaxation of a clean slab (108 atoms): 218 s on 16 vCPUs (AMD EPYC).", "search for sites and paths on the learned potential PET-MAD-S v1.6.0 (109 atoms): 1,383 s on 16 vCPUs (Intel Xeon).", "r²SCAN+rVV10 single points that steer the search in the DFT code, 31 runs (109 atoms): 224 to 1,442 s each on 16 vCPUs (AMD EPYC, AMD EPYC 9755, Intel Xeon, Intel Xeon 6975P-C).", "search for sites and paths on the learned potential PET-MAD-S v1.6.0, corrected to the DFT points so far, 10 runs (109 atoms): 6,583 to 15,201 s each on 16 vCPUs (AMD EPYC, Intel Xeon).", "r²SCAN+rVV10 points that settle a minimum, and its search for lower states, in the DFT code, 2 runs (109 atoms): 1,514 s each on 16 vCPUs (Intel Xeon).", "r²SCAN+rVV10 points that settle a saddle, and its search for lower states, in the DFT code, 4 runs (109 atoms): 1,417 to 3,998 s each on 16 vCPUs (Intel Xeon).", "r²SCAN+rVV10 single points that steer the search in the DFT code, 19 runs (109 atoms): 17 to 35 s each on one H100.", "r²SCAN+rVV10 points that settle a minimum, and its search for lower states, in the DFT code, 4 runs (109 atoms): 65 to 215 s each on one H100.", "r²SCAN+rVV10 points that settle a saddle, and its search for lower states, in the DFT code, 20 runs (109 atoms): 54 to 381 s each on one H100.", "r²SCAN+rVV10 single point of a clean slab, with the search for lower states, in the DFT code (108 atoms): 150 s on 16 vCPUs (AMD EPYC).", "r²SCAN+rVV10 states of a free atom in the DFT code (1 atoms): 98 s on 8 vCPUs (Intel Xeon).", "r²SCAN+rVV10 single point of a clean slab, for its band edges, in the DFT code (108 atoms): 8 s on one H200.", "r²SCAN+rVV10 single points for the adatom's vibrations in the DFT code, 3 runs (109 atoms): 23 to 40 s each on one H100.", "rev-vdW-DF2 relaxation of a clean slab, 2 runs (108 atoms): 67 to 206 s each on 16 vCPUs (AMD EPYC).", "rev-vdW-DF2 single point of a clean slab, with the search for lower states, in the DFT code (108 atoms): 173 s on 16 vCPUs (AMD EPYC).", "rev-vdW-DF2 states of a free atom in the DFT code (1 atoms): 228 s on 8 vCPUs (AMD EPYC 9755).", "rev-vdW-DF2 points that settle a saddle, and its search for lower states, in the DFT code, 2 runs (109 atoms): 36 to 97 s each on one H100.", "rev-vdW-DF2 points that settle a minimum, and its search for lower states, in the DFT code, 2 runs (109 atoms): 29 to 52 s each on one H100.", "PBEsol relaxation of a clean slab, 2 runs (108 atoms): 64 to 181 s each on 16 vCPUs (AMD EPYC).", "PBEsol single point of a clean slab, with the search for lower states, in the DFT code (108 atoms): 227 s on 16 vCPUs (Intel Xeon).", "PBEsol states of a free atom in the DFT code (1 atoms): 78 s on 8 vCPUs (Intel Xeon).", "PBEsol points that settle a saddle, and its search for lower states, in the DFT code, 2 runs (109 atoms): 66 to 75 s each on one H100.", "PBEsol points that settle a minimum, and its search for lower states, in the DFT code, 2 runs (109 atoms): 49 to 77 s each on one H100.", "HSE06+D3(BJ) single point of a clean slab, with the search for lower states, in the DFT code (108 atoms): 49 s on one H200.", "HSE06+D3(BJ) states of a free atom in the DFT code (1 atoms): 157 s on 8 vCPUs (AMD EPYC 9755).", "HSE06+D3(BJ) single point of a clean slab, for its band edges, in the DFT code (108 atoms): 12 s on one H200.", "HSE06+D3(BJ) single points, with the search for lower states, in the DFT code (109 atoms): 178 s on one H100."]}